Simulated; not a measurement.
{"formula": "Ag2CdSiSe3S", "space_group": "Cm", "property": "point defect", "of": {"defect": "In on Cd's site"}, "method": {"name": "HSE06 supercell at one k-point, with the atoms held where r²SCAN+rVV10 left them after a search in PBEsol, and corrected for its size", "program": "VASP 6.6.1, with our DFT code for the band gap and the permittivities, and pydefect 0.10.1 for the correction", "known_error": "Twenty donors' levels were 0.13 eV from measured ones on average, but the eight deeper than 0.1 eV were 0.3 off and the worst 1.2."}, "notes": ["Charges from +1 to −1 were calculated, in a supercell of 48 atoms whose images lie 10.8 Å apart. There, at one mean-value k-point, away from Γ, VASP relaxed ten defect structures with PBEsol, and then, with r²SCAN+rVV10, the best at each charge that the defect held. A relaxation stops, often at its first step in the second functional, once it is predicted to gain under 4 meV more in the first or 8 meV in the second, and that gain is counted. One that runs out of steps may have up to 50 meV left. The size correction (after Kumagai and Oba) uses a static permittivity of 8.9 to 10.6 by axis.", "Only the nearest neighbours are listed, so longer bonds may be left out.", "The remaining notes are on the crystal's structure and ground state.", "r²SCAN+rVV10 puts Cu's and Ag's filled d levels too high, so such a compound's gap is typically 0.6 to 1.1 eV too narrow, and can close."], "structure": {"cell": {"a": 8.05, "b": 8.149, "c": 7.134, "beta": 123.69}, "sites": [["Ag", "4b", 0, 0.2303, 0], ["Cd", "2a", 0.5122, 0, 0.4839], ["Si", "2a", 1.0114, 0, 0.4836], ["Se", "2a", 0.6703, 0, 0.2408], ["Se", "4b", 0.1157, 0.2221, 0.7178], ["S", "2a", 0.1257, 0, 0.2758]], "relaxed_in": "r²SCAN+rVV10", "starting_structure": "a calculated one from the Open Quantum Materials Database"}, "values": {"host_band_gap_eV": 1.52, "stable_charges": [1, -1], "transition_levels": [{"charges": "+1/-1", "above_valence_band_eV": 1.34, "below_conduction_band_eV": 0.18}]}, "ground_state": {"method": "r²SCAN+rVV10", "program": "our DFT code", "energy_above_hull_meV_per_atom": 43, "magnetic_order": "none"}, "notes_on_the_results": {"notes": ["VASP then ran HSE06 on four of the defect's structures and on the perfect cell, with the atoms held. Those are the states that were stable in r²SCAN or might become so, and the hybrid hasn't tested any other charge. The valence-band top is the perfect cell's highest level, moved by r²SCAN's step from its k-point to the true top, and the gap of 1.5 eV is HSE06's by our DFT code.", "As the Fermi level rises through the gap, the defect's charge goes from +1 to −1. (+1/−1) lies 1.34 eV above the valence-band top and 0.18 eV below the conduction-band bottom. It takes more than one electron at once (negative U), and there the charge 0 lies 0.14 eV higher.", "Counting from the valence-band top, the study from r²SCAN+rVV10's energies, in the same gap, has (+1/−1) at 1.22 eV.", "At a charge of +1, it has 1 S at 2.55 Å and 3 Se at 2.62 Å, where Cd had 1 S at 2.60 Å and 3 Se at 2.66 Å. At a charge of −1, it has 1 S at 2.89 Å, 3 Se at 3.03 Å and 4 Ag at 3.18 to 3.36 Å, where Cd had 1 S at 2.60 Å and 3 Se at 2.66 Å, and lies 1.0 Å off the site, and one Se atom has moved 0.8 Å away from the defect's site."]}, "run_times": {"this_property": ["Our DFT code, r²SCAN single point, 2 runs (8 atoms): 14 s (60 k-points) and 16 s (200 k-points) on 4 vCPUs.", "Our DFT code, r²SCAN single point with band energies, 3 runs (8 atoms): from 15 s (128 k-points, bands at 10 k-points) to 46 s (128 k-points, bands at 173 k-points) on 4 vCPUs, summing to 81 s.", "Our DFT code, HSE06 single point with band energies (8 atoms, 75 k-points, bands at 2 k-points): 1.7 min on 16 vCPUs (AMD EPYC).", "Our DFT code, r²SCAN DFPT Γ-point phonons, permittivity and Born charges with their ground state (8 atoms, 128 k-points, 432-point k-mesh for the density and further k-points of its own for the field's response): 2.0 min on 16 vCPUs (AMD EPYC).", "pydefect, finite-size charge corrections, 14 runs: 2 to 3 s each on 4 vCPUs (AMD EPYC), summing to 39 s.", "Its runs, timed or not, include those on the perfect crystal, and the semilocal search for the defect's structures."]}}